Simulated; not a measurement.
{"material": "A free film of polar orthorhombic (Pca2₁) HfO2 with (101) faces, 8 layers of cations thick, at its crystal's own lattice, with 1 × (O replaced by NH) on each face of the cell", "series": ["A free film of polar orthorhombic (Pca2₁) HfO2 with (101) faces, 8 layers of cations thick, at its crystal's own lattice, with both faces ended alike. What changes is the ending.", "A free film of HfO2 with faces that come from the fluorite cube's {110}, 8 layers of cations thick, at its crystal's own lattice, with 1 × (O replaced by NH) on each face of the cell. What changes is the phase and its face.", "A free film of a compound in the phase polar orthorhombic (Pca2₁) with (101) faces, 8 layers of cations thick, at its crystal's own lattice, with 1 × (O replaced by NH) on each face of the cell. What changes is the compound.", "A free film of polar orthorhombic (Pca2₁) HfO2 with (101) faces, 8 layers of cations thick, at its crystal's own lattice, with n × (O replaced by NH) on each face of the cell. What changes is the number n."], "method": "Plane-wave PAW DFT in VASP 6.6.1, with static nuclei and a 600 eV cutoff, on a neutral periodic film of Hf16O30N2H2 with 14 Å of vacuum and a dipole correction. It was cut from the crystal's r²SCAN+rVV10 structure (indexed on a cell of 5.225, 5.015 and 5.038 Å at 90.0°, 90.0° and 90.0°), with a face of 5.015 × 7.258 Å at 90.0°. Energies are on a 2×1 k-mesh that is shifted off Γ. Levels are on a 2×2 one with Γ, which can miss a band's edge, and so are HSE06's energies, as differences from r²SCAN+rVV10's. One-shot HSE06 is HSE06's energy and levels on r²SCAN+rVV10's orbitals, without self-consistency. There is no vibrational energy, substrate or electrode. The learned potential PET-MAD, with an electrostatic term of ours, relaxed 918 arrangements of a face on 1 cut of the crystal, with the inside held, and then 48 whole films. It also relaxed 1 start made from the forms that like films take at another thickness or strain, in a smaller cell or in a like compound. With steps from PET-MAD, r²SCAN+rVV10 relaxed 5 structures, and this is the lowest that keeps the phase. The others ended +0.06, +0.17, +0.24 and -0.34 eV from it. No larger cell was searched, and no other phase unless this film or a like one fell into it. Every atom was free, with no symmetry. The other functionals' values are single points on that structure and on its crystal's. By our own marks, a film keeps its phase if at most a twentieth of its middle layers' bonds break, as few are new, and as vectors they lie within 0.35 Å of the crystal's on average. A bond that moves by over 1.2 Å counts as broken.", "known_errors": ["We have no measured energy for this sort of ending.", "The crystals' ionisation energies in HSE06, one-shot or self-consistent, against 9 from photoemission on oxides and GaN: 7% off on average (our mark is 10%), and 3 are too large in size; the changes between them are 71% off (mark 50%), and 24 of 27 go the right way. This missed our marks.", "A search with twice the effort, from another seed, found a lower form, by over 0.02 J/m², in 3 of 34 films with an ending or moved ions that keep their phase. The largest gain was 0.09 J/m², or 8% of their mean surface energy.", "The records give the forms so found, but a film with no such start may have missed as much.", "With hydrogen on the faces, the levels depend on which of several nearly tied arrangements is lowest. In 33 of our first 94 watered films with several forms, those within 0.1 eV of each other differed by over 0.5 eV in the vacuum's step, and by up to 1.9 eV, or 30% of an ionisation energy.", "In PBEsol, Quantum ESPRESSO's energies for each area differ from VASP's by 1.1% on average, in 82 of our bare films.", "On average over the 348 of our bare HfO2 films that had both, one-shot HSE06 differs from self-consistent HSE06 by 0.3% in the energy for each area, +0.05 eV (+0.6%) in the ionisation energy and +0.13 eV (+2.5%) in the gap.", "Another code, our DFT code, with its own PAW files, puts the polar, antipolar and tetragonal crystals' r²SCAN+rVV10 energies over the monoclinic's within 2.1 meV per cation of VASP's, and within 3.5%."], "doubts": ["Some of these results are doubtful; see the notes after them."], "thickness_at_the_crystal's_density_nm": 1.45, "r²SCAN+rVV10_phase": "Of the 81 bonds that its middle has as cut, it has broken 1, and it has made 1 new. As vectors they lie 0.19 Å from the crystal's. The coordination there is 6.6. So it keeps its phase. It is only metastable, as another film that was found lies 0.34 eV a cell (21 meV per cation) lower in r²SCAN+rVV10, at the same lattice. Of the 81 bonds that that one's middle has as cut, it has broken 9, and it has made 2 new. As vectors they lie 0.58 Å from the crystal's. The coordination there is 5.9. So it has left its phase, as it was cut. Of the compound's crystals that we calculated, each turned and strained to fit, the nearest to its middle is non-polar orthorhombic (Pbcn), with the atoms a root-mean-square 0.30 Å off, and the next is tetragonal (P4₂/nmc), at 0.38 Å. That is no close fit.", "energies": {"about": "The film's energy over that of its crystal and the gases, for the area of its two faces, so it's their mean. The cell takes up 2 NH3 and gives off 2 H2O, as free molecules at 0 K.", "excess_energy_J_per_m2": {"r²SCAN+rVV10": 2.786, "r²SCAN": 2.533, "PBEsol": 2.329, "LDA": 2.555, "one-shot HSE06": 2.317, "HSE06": 2.309, "spread_as_percent_of_the_main_value": 17}, "the_compound's_usual_phase": "monoclinic (P2₁/c)", "the_film's_energy_over_that_phase's_crystal_and_the_gases_meV_per_cation": {"r²SCAN+rVV10": 835.9, "r²SCAN": 781.0, "PBEsol": 721.3, "LDA": 774.0, "one-shot HSE06": 729.9, "HSE06": 728.0}, "its_own_crystal's_part_of_that_meV_per_cation": {"r²SCAN+rVV10": 44.8, "r²SCAN": 61.7, "PBEsol": 60.0, "LDA": 48.6, "one-shot HSE06": 71.9, "HSE06": 72.4}, "coverage": "2.75 × (O replaced by NH) per nm²", "energy_of_the_change_from_the_bare_film_eV": {"for": "each (O replaced by NH)", "r²SCAN+rVV10": 0.945, "r²SCAN": 0.988, "PBEsol": 0.816, "LDA": 0.792, "one-shot HSE06": 0.878, "HSE06": 0.876, "methods_agree_on_the_sign": "yes"}}, "r²SCAN+rVV10_stress": {"about": "The film's stress beyond its crystal's, as the mean of its two faces. It's positive where a face would shrink, and x is along the cell's first axis.", "excess_stress_N_per_m": {"xx": -3.39, "yy": 2.18, "xy": -0.32}}, "r²SCAN+rVV10_polarisation": {"the_crystal's_bound_charge_by_formal_charges": "0.91 e on each face of the cell (40 μC/cm²), positive on the bottom", "cations'_mean_shift_against_the_anions_along_x_y_and_the_normal_A": {"in_the_crystal": [0.0, -0.199, -0.207], "in_the_film's_middle": [-0.008, -0.165, -0.069]}, "about_that_shift": "The film's is the crystal's, plus the mean change in each middle cation's offset from the centre of the 8 anions that are its nearest in the unstrained crystal.", "that_shift_in_the_middle_along_the_crystal's_as_percent_of_it": 57}, "levels_eV": {"the_top's_vacuum_over_the_bottom's": {"r²SCAN+rVV10": 1.87, "r²SCAN": 1.88, "PBEsol": 1.73, "LDA": 1.75, "HSE06": 1.95}, "about_the_edges": "Against the vacuum beside each face. The film's own edges are its last filled and first empty levels, wherever in the film they lie. The crystal's edges are those of the bulk, placed by the mean potential at the middle layers' cations, so they leave out surface states and confinement.", "the_film's_own_edges": {"r²SCAN+rVV10": {"top": {"ionisation_energy": 6.23, "electron_affinity": 3.52}, "bottom": {"ionisation_energy": 4.37, "electron_affinity": 1.66}, "gap": 2.71}, "one-shot HSE06": {"top": {"ionisation_energy": 6.97, "electron_affinity": 3.27}, "bottom": {"ionisation_energy": 5.1, "electron_affinity": 1.41}, "gap": 3.7}, "HSE06": {"top": {"ionisation_energy": 6.89, "electron_affinity": 3.39}, "bottom": {"ionisation_energy": 4.94, "electron_affinity": 1.44}, "gap": 3.5}}, "the_crystal's_edges": {"r²SCAN+rVV10": {"top": {"ionisation_energy": 7.2, "electron_affinity": 2.29}, "bottom": {"ionisation_energy": 5.34, "electron_affinity": 0.43}, "gap": 4.91}, "one-shot HSE06": {"top": {"ionisation_energy": 7.96, "electron_affinity": 1.8}, "bottom": {"ionisation_energy": 6.09, "electron_affinity": -0.06}, "gap": 6.15}, "HSE06": {"top": {"ionisation_energy": 7.92, "electron_affinity": 1.86}, "bottom": {"ionisation_energy": 5.97, "electron_affinity": -0.09}, "gap": 6.06}}, "change_in_the_crystal's_ionisation_energy_from_the_bare_film_as_the_faces'_mean": {"r²SCAN+rVV10": -0.51, "one-shot HSE06": -0.5, "HSE06": -0.54, "methods_agree_on_the_sign": "yes"}}, "r²SCAN+rVV10_structure": {"about": "Coordinations are Hoppe's effective ones, with their weighted bond lengths. An anion's charge is Bader's, with its hydrogens'. A face's anions are those down to 1.2 Å under its outer layer of cations.", "space_group_within_0.05_A": "P1", "its_cut_leaves_two_like_faces": false, "the_crystal": {"coordination": 6.8, "bond_A": 2.131, "bader_charge_e": 2.66, "anions": ["4 O on 3 cations at 2.10 Å, -1.32 e", "4 O on 4 cations at 2.17 Å, -1.34 e"]}, "layers_of_cations_from_the_top": {"coordination": [5.1, 6.3, 6.4, 6.6, 6.6, 6.7, 6.6, 5.2], "bond_A": [2.072, 2.128, 2.128, 2.121, 2.12, 2.124, 2.129, 2.068], "bader_charge_e": [2.56, 2.62, 2.64, 2.66, 2.66, 2.66, 2.62, 2.54]}, "spacings_between_them_A": [1.553, 1.919, 1.85, 1.844, 1.767, 2.012, 1.369], "their_changes_from_the_crystal's_percent": [-14.4, 5.8, 2.0, 1.7, -2.6, 10.9, -24.5], "each_face's_anions_and_any_foreign_ones_inside": {"top": ["1 O on 2 cations at 1.97 Å, -1.25 e", "3 O on 3 cations at 2.12 Å, -1.32 e", "1 OH on 2 cations at 2.22 Å, -0.70 e"], "bottom": ["1 NH on 3 cations at 2.26 Å, -1.19 e", "1 O on 2 cations at 1.99 Å, -1.26 e", "2 O on 3 cations at 2.12 Å, -1.32 e"], "inside": ["1 N on 4 cations at 2.11 Å, -1.66 e"]}, "cell_A": [[5.015, 0.0, 0.0], [0.0, 7.258, 0.0], [0.0, 0.0, 28.8]], "fractional_positions": {"H": "0.0809 0.9707 0.7563; 0.5499 0.3127 0.2437", "O": "0.8879 0.9730 0.7541; 0.5531 0.4781 0.7282; 0.0492 0.5992 0.7215; 0.4516 0.9902 0.7186; 0.0507 0.2252 0.6877; 0.4565 0.7265 0.6580; 0.9222 0.8529 0.6575; 0.9540 0.4929 0.6205; 0.5315 0.9851 0.5947; 0.0554 0.1015 0.5915; 0.4908 0.5196 0.5857; 0.0610 0.7507 0.5545; 0.4719 0.2486 0.5318; 0.9481 0.3639 0.5266; 0.5345 0.7779 0.5241; 0.9536 0.0093 0.4880; 0.5376 0.5094 0.4676; 0.4704 0.0338 0.4629; 0.0624 0.6267 0.4623; 0.0622 0.2766 0.4277; 0.4622 0.7714 0.4040; 0.5459 0.2842 0.3991; 0.9360 0.8826 0.3968; 0.9831 0.5373 0.3543; 0.4782 0.5337 0.3414; 0.5307 0.0288 0.3405; 0.0599 0.1483 0.3377; 0.9856 0.8143 0.2909; 0.4693 0.7796 0.2769; 0.8885 0.4160 0.2723", "Hf": "0.6979 0.2202 0.7171; 0.7258 0.7470 0.7153; 0.2499 0.4788 0.6706; 0.2740 0.0092 0.6539; 0.7424 0.7359 0.5988; 0.7285 0.2727 0.5926; 0.2655 0.9971 0.5359; 0.2721 0.5293 0.5270; 0.7393 0.2540 0.4724; 0.7348 0.7891 0.4624; 0.2779 0.5075 0.4095; 0.2615 0.0489 0.4026; 0.7193 0.7690 0.3427; 0.7205 0.3012 0.3298; 0.2024 0.5572 0.2899; 0.2705 0.0207 0.2875", "N": "0.5206 0.2545 0.6543; 0.4163 0.2802 0.2691"}}, "notes_on_the_results": {"doubts": ["By formal charges, the crystal's polarisation and any moved ions leave over 11 μC/cm² on each face. So its energy and stress include those of the field and the changed polarisation throughout it, and aren't its faces' own.", "The bare film that its change counts from is only metastable, 0.27 J/m² over one that has left the phase, in r²SCAN+rVV10.", "No barrier towards the lower film was calculated, so this one may only rest on a shoulder on the way there."]}, "run_times": ["a crystal's r²SCAN+rVV10 relaxation in VASP, with steps from PET-MAD, 6 runs (12 atoms): 264 to 519 s each on 8 vCPUs (AMD EPYC).", "a search of the faces with the learned potential PET-MAD, 5 runs (48 to 50 atoms): 256 to 490 s each on 16 vCPUs (AMD EPYC, Intel Xeon).", "a film's r²SCAN+rVV10 relaxation in VASP, with steps from PET-MAD, 9 runs (48 to 50 atoms): 359 to 1,307 s each on 16 vCPUs (AMD EPYC, Intel Xeon).", "relaxations with the learned potential PET-MAD, 6 runs (48 to 50 atoms): 41 to 105 s each on 8 vCPUs (AMD EPYC, Intel Xeon).", "a film's single points in VASP, in r²SCAN+rVV10, r²SCAN, PBEsol and the LDA, with Bader's charges by critic2, 2 runs (48 to 50 atoms): 645 to 699 s each on 16 vCPUs (AMD EPYC, Intel Xeon).", "a film's one-shot HSE06 single point in VASP, after one in r²SCAN+rVV10, 2 runs (48 to 50 atoms): 461 to 649 s each on 16 vCPUs (Intel Xeon).", "a film's HSE06 single point in VASP, after one in r²SCAN+rVV10, 2 runs (48 to 50 atoms): 3,034 to 5,914 s each on 32 vCPUs (AMD EPYC, Intel Xeon).", "a crystal's single points in VASP, in r²SCAN+rVV10, r²SCAN, PBEsol and the LDA, with Bader's charges by critic2, 2 runs (12 atoms): 183 to 257 s each on 8 vCPUs (AMD EPYC).", "a crystal's one-shot HSE06 single point in VASP, after one in r²SCAN+rVV10, 3 runs (12 atoms): 124 to 227 s each on 8 vCPUs (AMD EPYC).", "a crystal's HSE06 single point in VASP, after one in r²SCAN+rVV10, 3 runs (12 atoms): 583 to 751 s each on 32 vCPUs (AMD EPYC).", "a crystal's r²SCAN+rVV10 relaxation in VASP, with steps from PET-MAD, 3 runs (12 to 24 atoms): 415 to 482 s each on 16 vCPUs (AMD EPYC).", "a crystal's single points in VASP, in r²SCAN+rVV10, r²SCAN, PBEsol and the LDA, with Bader's charges by critic2 (12 atoms): 176 s on 16 vCPUs (AMD EPYC).", "a molecule's r²SCAN+rVV10 relaxation in VASP, and its single points in the other functionals, 2 runs (3 to 4 atoms): 344 to 457 s each on 16 vCPUs (AMD EPYC, Intel Xeon)."]}